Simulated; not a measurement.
{"formula": "C8H16Au2N8Pt", "space_group": "P-1", "property": "band gap", "method": {"name": "HSE06, without phonons or spin–orbit coupling, but for the values that name the coupling", "program": "dft", "known_error": ""}, "notes": ["The change that spin–orbit coupling makes to the gap is from HSE06 made self-consistent with it.", "Coordinates of k are in the reciprocal axes of the conventional cell."], "structure": {"cell": {"a": 6.246, "b": 6.871, "c": 8.928, "alpha": 87.69, "beta": 78.49, "gamma": 74.81}, "sites": [["Pt", "1a", 0, 0, 0], ["Au", "1d", 0.5, 0, 0], ["Au", "1h", 0.5, 0.5, 0.5], ["C", "2i", 0.0435, 0.8165, 0.2964], ["C", "2i", 0.1545, 0.9998, 0.6725], ["C", "2i", 0.3367, 0.3523, 0.3975], ["C", "2i", 0.403, 0.2781, 0.9279], ["N", "2i", 0.0674, 0.7497, 0.136], ["N", "2i", 0.1113, 0.8518, 0.7926], ["N", "2i", 0.2384, 0.2688, 0.336], ["N", "2i", 0.3369, 0.4402, 0.8836], ["H", "2i", -0.0136, 0.793, 0.768], ["H", "2i", 0.0208, 0.6956, 0.3756], ["H", "2i", 0.0463, 0.3322, 0.8683], ["H", "2i", 0.1738, 0.936, 0.559], ["H", "2i", 0.1998, 0.8553, 0.3045], ["H", "2i", 0.2238, 0.6558, 0.0983], ["H", "2i", 0.2494, 0.7328, 0.793], ["H", "2i", 0.3122, 0.0364, 0.6797]], "relaxed_in": "r²SCAN+rVV10", "starting_structure": "a measured one from the Crystallography Open Database"}, "values": {"band_gap_eV": 2.73, "gap_type": "indirect, but nearly direct", "valence_top_at": "zone-boundary point k = (0, 0.5, −0.5)", "conduction_bottom_at": "Γ", "least_direct_gap_eV": 2.76, "least_direct_gap_at": "Γ", "band_gap_with_spin_orbit_eV": 2.53, "least_direct_gap_with_spin_orbit_eV": 2.56}, "ground_state": {"method": "r²SCAN+rVV10", "program": "dft", "energy_above_hull_meV_per_atom": 173, "band_gap_eV": 1.98, "band_gap_with_spin_orbit_eV": 1.79, "magnetic_order": "none"}, "run_times": {"this_property": ["HSE06 single point with band energies, 2 runs (35 atoms): 41 s (32 k-points, bands at 3 k-points) and 65 s (12 k-points, bands at 1 k-point) on 16 vCPUs (Intel Xeon).", "HSE06+SOC single point with band energies (35 atoms, 12 k-points, bands at 1 k-point): 73 s on 32 vCPUs (Intel Xeon).", "Together these used 67 vCPU-minutes."]}}